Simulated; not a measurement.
{"material": "ZrO2 with Y on 3.12% of the cation sites and Ta on 3.12% of the cation sites, stress-free", "wanted": "its permittivity, stiffness and piezoelectric constants", "series": ["Fluorite oxides with 1 Y on cation sites and 1 Ta on cation sites, in a cell of 32 formula units, stress-free: the host changes", "ZrO2 with 1 X on cation sites and 1 Ta on cation sites, in a cell of 32 formula units, stress-free: the element X changes", "ZrO2 with 1 Y on cation sites and 1 X on cation sites, in a cell of 32 formula units, stress-free: the element X changes", "ZrO2 with n Y on cation sites and n Ta on cation sites, in a cell of 32 formula units, stress-free: the number n changes"], "method": "Plane-wave PAW DFT in our DFT code, at 0 K, in a neutral periodic cell of 32 formula units, Zr30YTaO64, with a smooth cutoff centred at 570 eV (510 in HSE06). Structures were searched with the learned potential PET-MAD, and relaxed on the forces of r²SCAN+rVV10. The cations are in one fixed quasi-random arrangement. The search for the tetragonal phase leans against forms in which Hf and Zr lose their eighth bond, so such a form can lie lower. The cell's edges are relaxed and its angles held, but for the monoclinic one. Values in r²SCAN, PBEsol, LDA and HSE06 are each relaxed again in that functional, on its own lattice. Gaps are between the last filled and the first empty level on four k-points that include Γ, after a search for lower electronic states. Optical permittivities and Born charges are by perturbation theory, on k-points that our DFT code refines. The ions' harmonic response, the stiffness and the Berry phases are by finite differences on the k-point (¼, ¼, ¼), and in HSE06 on those four points.", "definitions": "Permittivities are relative and at fixed strain, stiffnesses are at fixed field, and piezoelectric constants are the proper ones. All are those of one domain, with no part from moving walls, hopping defects or a change of phase. Axes 1, 2 and 3 are x, y and z, which lie along or near each cell's a, b and c. In the polar phase a is the long axis, and c points along the polarisation as counted from the fluorite structure. The tetragonal phase has a cell like the fluorite's, and its fourfold axis is that of its largest shift, which is usually a. d33f is along c, with the plane across it clamped. A mean is a third of the trace. The effective polar frequency is that at which one vibration with all the Born charges' strength would give the ions' part of the permittivity. The shifts are means along axis 3, for a field or a strain along it, and linearity is tested only there. Coordinations are Hoppe's effective ones.", "known_errors": ["Mean errors of r²SCAN+rVV10 against measurements at room temperature, with marks that were set beforehand: monoclinic and polar fluorites' static permittivity, 17% on 4 values (mark 25%); bulk yttria-stabilised zirconia's static permittivity, 21% on 4 values (mark 20%) and 44% on 1 change with doping, which misses; doped tetragonal and cubic films' static permittivity, 41% on 6 values (mark 25%), which misses; yttria-stabilised zirconia's optical permittivity, 9% on 1 value (mark 10%).", "For HfO2 and its alloys alone, the sizes were off by these amounts: static permittivity −31 to +145% (8 values).", "For ZrO2 and its alloys alone, the sizes were off by these amounts: static permittivity −11 to +27% (6 values); optical permittivity +9% (1 value).", "Laboratories differ by up to about half on these permittivities. Stiffnesses, piezoelectric constants, strained films and uncompensated vacancies weren't checked against measurements.", "Against denser k-meshes, in one or two doped cells, the semilocal permittivities, stiffnesses and e33 moved by 0.2% at most, and the shears' e by under 2%, but the one k-point splits tetragonal HfO2's two equal principal values by up to 6%.", "In 16 polar cells VASP, along our DFT code's patterns of shifts, differed on average by 2.9% in the ions' part of ε33, 3.7% in e33 and 0.6% in C33.", "In 3 doped hafnias, the standard deviation between two or three quasi-random arrangements was 0 to 2% in the monoclinic phase's mean static permittivity, 1 to 5% in the polar one's, 18 to 39% in the tetragonal one's and 7 to 43% in e33.", "In 5 doped zirconias, the standard deviation between two or three quasi-random arrangements was 0 to 1% in the monoclinic phase's mean static permittivity, 1 to 10% in the polar one's, 2 to 7% in the tetragonal one's and 3 to 32% in e33."], "doubts": ["Some of these results are doubtful; see the notes after them."], "phases": {"polar orthorhombic (Pca2₁)": {"mean_static_permittivity": {"r²SCAN+rVV10": 25.2, "r²SCAN": 26.1, "PBEsol": 26.5, "LDA": 24.7, "HSE06": 25.0}, "static_permittivity_11_22_33": {"r²SCAN+rVV10": [21.6, 27.2, 26.9], "r²SCAN": [22.0, 28.4, 27.8], "PBEsol": [22.8, 29.2, 27.6], "LDA": [21.4, 27.0, 25.6], "HSE06": [21.1, 27.1, 26.8]}, "mean_optical_permittivity": {"r²SCAN+rVV10": 5.05, "r²SCAN": 5.03, "PBEsol": 5.51, "LDA": 5.49, "HSE06": 4.68}, "e33_C_per_m2": {"r²SCAN+rVV10": -1.69, "r²SCAN": -1.52, "PBEsol": -1.58, "LDA": -1.79, "HSE06": -1.44}, "e31_C_per_m2": {"r²SCAN+rVV10": -1.77, "r²SCAN": -2.07, "PBEsol": -1.65, "LDA": -1.27, "HSE06": -2.14}, "e32_C_per_m2": {"r²SCAN+rVV10": -1.9, "r²SCAN": -1.9, "PBEsol": -1.78, "LDA": -1.7, "HSE06": -1.8}, "e15_C_per_m2": {"r²SCAN+rVV10": -0.26, "r²SCAN": -0.32, "PBEsol": -0.26, "LDA": -0.18, "HSE06": -0.34}, "e24_C_per_m2": {"r²SCAN+rVV10": 0.74, "r²SCAN": 0.75, "PBEsol": 0.79, "LDA": 0.79, "HSE06": 0.66}, "d33_pm_per_V": {"r²SCAN+rVV10": -2.7, "r²SCAN": -2.0, "PBEsol": -2.6, "LDA": -3.6, "HSE06": -1.7}, "d31_pm_per_V": {"r²SCAN+rVV10": -2.8, "r²SCAN": -4.4, "PBEsol": -2.6, "LDA": -0.9, "HSE06": -4.9}, "d32_pm_per_V": {"r²SCAN+rVV10": -3.0, "r²SCAN": -2.8, "PBEsol": -2.9, "LDA": -2.8, "HSE06": -2.4}, "d15_pm_per_V": {"r²SCAN+rVV10": -2.9, "r²SCAN": -3.9, "PBEsol": -3.1, "LDA": -2.0, "HSE06": -4.2}, "d24_pm_per_V": {"r²SCAN+rVV10": 8.5, "r²SCAN": 8.8, "PBEsol": 9.8, "LDA": 9.1, "HSE06": 7.4}, "d33f_pm_per_V": {"r²SCAN+rVV10": -4.58, "r²SCAN": -4.06, "PBEsol": -4.39, "LDA": -4.87, "HSE06": -3.69}, "C11_C22_C33_GPa": {"r²SCAN+rVV10": [369, 385, 370], "r²SCAN": [344, 384, 375], "PBEsol": [359, 372, 359], "LDA": [398, 391, 368], "HSE06": [341, 399, 391]}, "C23_C13_C12_GPa": {"r²SCAN+rVV10": [125, 108, 144], "r²SCAN": [125, 100, 132], "PBEsol": [125, 110, 143], "LDA": [132, 127, 164], "HSE06": [129, 97, 131]}, "C44_C55_C66_GPa": {"r²SCAN+rVV10": [87, 88, 125], "r²SCAN": [85, 82, 119], "PBEsol": [81, 83, 119], "LDA": [86, 93, 130], "HSE06": [89, 81, 120]}, "Hill_bulk_and_shear_moduli_GPa": {"r²SCAN+rVV10": [208, 108], "r²SCAN": [201, 105], "PBEsol": [205, 102], "LDA": [222, 109], "HSE06": [204, 107]}, "gap_eV": {"r²SCAN+rVV10": 4.14, "r²SCAN": 4.15, "PBEsol": 3.64, "LDA": 3.63, "HSE06": 5.31}, "lattice_constants_A": {"r²SCAN+rVV10": [5.273, 5.065, 5.087], "r²SCAN": [5.289, 5.076, 5.102], "PBEsol": [5.26, 5.055, 5.075], "LDA": [5.216, 5.02, 5.035], "HSE06": [5.272, 5.061, 5.088]}, "what_explains_them_in_r²SCAN+rVV10": {"volume_per_cation_site_A3": 33.96, "density_g_per_cm3": 6.158, "by_element": {"Y": {"coordination": 6.8, "bond_A": 2.262, "bader_charge_e": 2.25, "mean_born_charge_e": 4.05, "shift_against_O_pm_per_MV_per_cm": 0.96, "shift_against_O_pm_per_percent_of_strain": -1.74}, "Zr": {"coordination": 6.7, "bond_A": 2.146, "bader_charge_e": 2.69, "mean_born_charge_e": 5.38, "shift_against_O_pm_per_MV_per_cm": 0.89, "shift_against_O_pm_per_percent_of_strain": -1.21}, "Ta": {"coordination": 6.5, "bond_A": 2.046, "bader_charge_e": 3.04, "mean_born_charge_e": 6.3, "shift_against_O_pm_per_MV_per_cm": 0.77, "shift_against_O_pm_per_percent_of_strain": -1.07}, "O": {"coordination": 3.4, "bond_A": 2.143, "bader_charge_e": -1.34, "mean_born_charge_e": -2.68}}, "largest_shear_stress_that_the_held_shape_leaves_GPa": 0.2, "anions'_mean_polar_shift_A": 0.287, "effective_polar_frequency_per_cm": 304, "ions'_part_of_the_permittivity_33": {"linear": 21.9, "between fields of ±1 MV/cm": 21.9}, "with_the_ions_clamped": {"e33_C_per_m2": 0.66, "C33_GPa": 423}, "ions'_part_of_e33_C_per_m2": {"linear": -2.35, "between strains of ±0.5%": -2.35}}}, "tetragonal (P4₂/nmc)": {"mean_static_permittivity": {"r²SCAN+rVV10": 56.3, "r²SCAN": 94.0, "PBEsol": 58.8, "LDA": 42.0, "HSE06": 62.9}, "static_permittivity's_principal_values": {"r²SCAN+rVV10": [19.3, 70.9, 78.6], "r²SCAN": [19.8, 82.1, 180.2], "PBEsol": [20.5, 74.7, 81.1], "LDA": [21.3, 49.7, 54.9], "HSE06": [19.3, 74.1, 95.4]}, "mean_optical_permittivity": {"r²SCAN+rVV10": 5.09, "r²SCAN": 5.06, "PBEsol": 5.57, "LDA": 5.58, "HSE06": 4.72}, "Hill_bulk_and_shear_moduli_GPa": {"r²SCAN+rVV10": [192, 65]}, "gap_eV": {"r²SCAN+rVV10": 4.45, "r²SCAN": 4.45, "PBEsol": 3.95, "LDA": 3.91, "HSE06": 5.63}, "lattice_constants_A": {"r²SCAN+rVV10": [5.206, 5.088, 5.084], "r²SCAN": [5.232, 5.099, 5.095], "PBEsol": [5.183, 5.076, 5.072], "LDA": [5.113, 5.04, 5.034], "HSE06": [5.21, 5.082, 5.078]}, "share_of_Hf_and_Zr_with_eight_bonds_of_those_that_vacancies_allow": {"r²SCAN+rVV10": 1.0, "r²SCAN": 1.0, "PBEsol": 1.0, "LDA": 1.0, "HSE06": 1.0}, "what_explains_them_in_r²SCAN+rVV10": {"volume_per_cation_site_A3": 33.67, "density_g_per_cm3": 6.212, "by_element": {"Y": {"coordination": 7.7, "bond_A": 2.297, "bader_charge_e": 2.26, "mean_born_charge_e": 4.01, "shift_against_O_pm_per_MV_per_cm": 2.18}, "Zr": {"coordination": 6.7, "bond_A": 2.155, "bader_charge_e": 2.7, "mean_born_charge_e": 5.45, "shift_against_O_pm_per_MV_per_cm": 2.7}, "Ta": {"coordination": 4.4, "bond_A": 1.937, "bader_charge_e": 3.0, "mean_born_charge_e": 6.14, "shift_against_O_pm_per_MV_per_cm": 5.31}, "O": {"coordination": 3.3, "bond_A": 2.151, "bader_charge_e": -1.35, "mean_born_charge_e": -2.71}}, "anions'_mean_tetragonal_shift_along_a_b_c_A": [0.26, 0.04, 0.01], "effective_polar_frequency_per_cm": 192, "ions'_part_of_the_permittivity_33": {"linear": 69.9, "between fields of ±1 MV/cm": 69.2}}}, "monoclinic (P2₁/c)": {"mean_static_permittivity": {"r²SCAN+rVV10": 20.0, "r²SCAN": 20.3, "PBEsol": 20.8, "LDA": 19.6, "HSE06": 19.4}, "static_permittivity's_principal_values": {"r²SCAN+rVV10": [16.2, 21.0, 22.7], "r²SCAN": [16.6, 21.2, 23.0], "PBEsol": [16.9, 21.7, 23.7], "LDA": [16.0, 20.5, 22.5], "HSE06": [16.3, 20.1, 21.9]}, "mean_optical_permittivity": {"r²SCAN+rVV10": 4.89, "r²SCAN": 4.85, "PBEsol": 5.3, "LDA": 5.3, "HSE06": 4.51}, "Hill_bulk_and_shear_moduli_GPa": {"r²SCAN+rVV10": [165, 93]}, "gap_eV": {"r²SCAN+rVV10": 4.06, "r²SCAN": 4.03, "PBEsol": 3.51, "LDA": 3.53, "HSE06": 5.16}, "lattice_constants_A": {"r²SCAN+rVV10": [5.287, 5.13, 5.235], "r²SCAN": [5.332, 5.157, 5.227], "PBEsol": [5.297, 5.132, 5.213], "LDA": [5.239, 5.088, 5.185], "HSE06": [5.328, 5.154, 5.199]}, "what_explains_them_in_r²SCAN+rVV10": {"angles_deg": [90.0, 90.0, 99.1], "volume_per_cation_site_A3": 35.06, "density_g_per_cm3": 5.966, "by_element": {"Y": {"coordination": 6.8, "bond_A": 2.254, "bader_charge_e": 2.24, "mean_born_charge_e": 3.98, "shift_against_O_pm_per_MV_per_cm": 0.48}, "Zr": {"coordination": 6.7, "bond_A": 2.142, "bader_charge_e": 2.68, "mean_born_charge_e": 5.3, "shift_against_O_pm_per_MV_per_cm": 0.57}, "Ta": {"coordination": 6.6, "bond_A": 2.046, "bader_charge_e": 3.03, "mean_born_charge_e": 6.29, "shift_against_O_pm_per_MV_per_cm": 0.6}, "O": {"coordination": 3.4, "bond_A": 2.141, "bader_charge_e": -1.34, "mean_born_charge_e": -2.65}}, "largest_shear_stress_that_the_held_shape_leaves_GPa": 0.3, "effective_polar_frequency_per_cm": 346, "ions'_part_of_the_permittivity_33": {"linear": 16.0, "between fields of ±1 MV/cm": 16.0}}}}, "changes": {"from": "ZrO2, stress-free", "the polar phase's mean static permittivity": {"r²SCAN+rVV10": 0.2, "r²SCAN": 0.3, "PBEsol": 0.1, "LDA": 0.2, "HSE06": 0.2, "methods_agree_on_the_sign": "too close to tell"}, "the polar phase's e33, in C/m²": {"r²SCAN+rVV10": -0.03, "r²SCAN": -0.04, "PBEsol": -0.02, "LDA": -0.01, "HSE06": -0.03, "methods_agree_on_the_sign": "too close to tell"}, "the polar phase's d33 with its plane clamped, in pm/V": {"r²SCAN+rVV10": -0.15, "r²SCAN": -0.16, "PBEsol": -0.1, "LDA": -0.11, "HSE06": -0.13, "methods_agree_on_the_sign": "yes"}, "the tetragonal phase's mean static permittivity": {"r²SCAN+rVV10": 7.6, "r²SCAN": 37.2, "PBEsol": 7.3, "LDA": 1.8, "HSE06": 10.6, "methods_agree_on_the_sign": "yes"}, "the monoclinic phase's mean static permittivity": {"r²SCAN+rVV10": 0.2, "r²SCAN": 0.2, "PBEsol": 0.2, "LDA": 0.1, "HSE06": 0.2, "methods_agree_on_the_sign": "too close to tell"}}, "r²SCAN+rVV10_structure_of_the_polar_phase": {"cell_A": [[10.547, 0.0, 0.0], [0.0, 10.129, 0.0], [0.0, 0.0, 10.174]], "fractional_positions": {"Y": "0.9874 0.9928 0.9989", "Zr": "0.9838 0.9916 0.5000; 0.0157 0.7579 0.7490; 0.0139 0.7596 0.2497; 0.9850 0.4918 0.0000; 0.9848 0.4910 0.5002; 0.0167 0.2570 0.7483; 0.0164 0.2591 0.2500; 0.7654 0.9901 0.7493; 0.7651 0.9920 0.2509; 0.7365 0.7601 0.0032; 0.7346 0.7585 0.4999; 0.7652 0.4919 0.2492; 0.7328 0.2573 0.0020; 0.7346 0.2581 0.4991; 0.4850 0.9912 0.9993; 0.4842 0.9929 0.5002; 0.5137 0.7577 0.7481; 0.5152 0.7597 0.2497; 0.4845 0.4921 0.0005; 0.4842 0.4933 0.4994; 0.5158 0.2579 0.7516; 0.5142 0.2590 0.2508; 0.2650 0.9896 0.7509; 0.2651 0.9913 0.2494; 0.2350 0.7577 0.9992; 0.2335 0.7585 0.4986; 0.2660 0.4897 0.7501; 0.2652 0.4926 0.2509; 0.2335 0.2596 0.0028; 0.2355 0.2580 0.4995", "Ta": "0.7667 0.4902 0.7509", "O": "0.8636 0.8488 0.8699; 0.8836 0.8553 0.6233; 0.8657 0.8571 0.3764; 0.8762 0.8492 0.1290; 0.9292 0.5833 0.8116; 0.8119 0.5874 0.5788; 0.9314 0.5917 0.3232; 0.8159 0.5885 0.0676; 0.8590 0.3606 0.8708; 0.8826 0.3586 0.6269; 0.8647 0.3575 0.3752; 0.8842 0.3576 0.1237; 0.9283 0.0929 0.8077; 0.8134 0.0887 0.5653; 0.9338 0.0905 0.3192; 0.8103 0.0943 0.0755; 0.6165 0.8871 0.8737; 0.6336 0.8937 0.6236; 0.6154 0.8936 0.3749; 0.6322 0.8962 0.1243; 0.6862 0.6472 0.8130; 0.5648 0.6617 0.5671; 0.6838 0.6600 0.3196; 0.5680 0.6599 0.0686; 0.6197 0.3988 0.8714; 0.6405 0.3984 0.6292; 0.6151 0.3948 0.3762; 0.6326 0.3942 0.1250; 0.6805 0.1575 0.8222; 0.5655 0.1632 0.5701; 0.6817 0.1611 0.3203; 0.5622 0.1628 0.0679; 0.3676 0.8543 0.8740; 0.3840 0.8557 0.6243; 0.3653 0.8567 0.3744; 0.3859 0.8563 0.1238; 0.4337 0.5906 0.8198; 0.3155 0.5906 0.5698; 0.4335 0.5914 0.3200; 0.3180 0.5907 0.0699; 0.3677 0.3555 0.8745; 0.3870 0.3569 0.6242; 0.3657 0.3571 0.3747; 0.3828 0.3567 0.1251; 0.4335 0.0888 0.8180; 0.3159 0.0899 0.5696; 0.4338 0.0905 0.3203; 0.3161 0.0886 0.0684; 0.1223 0.8869 0.8687; 0.1331 0.8933 0.6227; 0.1147 0.8945 0.3743; 0.1392 0.8871 0.1280; 0.1801 0.6530 0.8202; 0.0644 0.6597 0.5682; 0.1821 0.6596 0.3199; 0.0632 0.6611 0.0665; 0.1147 0.3913 0.8750; 0.1352 0.3936 0.6244; 0.1156 0.3946 0.3756; 0.1339 0.4021 0.1253; 0.1815 0.1566 0.8222; 0.0656 0.1617 0.5680; 0.1849 0.1603 0.3208; 0.0709 0.1712 0.0758"}}, "notes_on_the_results": {"doubts": ["The methods disagree widely on the tetragonal phase's mean static permittivity: from 42.0 to 94.0."]}, "run_times": ["one phase's search with PET-MAD, and its r²SCAN+rVV10 relaxations in our DFT code, 6 runs (96 atoms): 145 to 578 s each on 8 vCPUs (AMD EPYC).", "r²SCAN+rVV10 relaxations and responses to fields and strains, for 3 phases, in our DFT code (96 atoms): 2,506 s on 16 vCPUs (AMD EPYC).", "the phases relaxed again in r²SCAN, in our DFT code, with steps from PET-MAD (96 atoms): 185 s on 8 vCPUs (AMD EPYC).", "r²SCAN relaxations and responses to fields and strains, for 3 phases, in our DFT code (96 atoms): 1,736 s on 16 vCPUs (Intel Xeon).", "the phases relaxed again in PBEsol, in our DFT code, with steps from PET-MAD (96 atoms): 147 s on 8 vCPUs (AMD EPYC).", "PBEsol relaxations and responses to fields and strains, for 3 phases, in our DFT code (96 atoms): 1,095 s on 16 vCPUs (AMD EPYC).", "the phases relaxed again in LDA, in our DFT code, with steps from PET-MAD (96 atoms): 172 s on 8 vCPUs (AMD EPYC).", "LDA relaxations and responses to fields and strains, for 3 phases, in our DFT code (96 atoms): 1,033 s on 16 vCPUs (AMD EPYC).", "HSE06 relaxations and responses to fields and strains, for 3 phases, in our DFT code (96 atoms): 364 s on one H200."]}